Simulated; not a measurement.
{"material": "amorphous SiO₂/largely crystalline HfO₂ with an oxide layer of 75% Pm and 25% Pb", "family": "dipole layers between amorphous silica and largely crystalline hafnia", "design": {"dopant": "Pm", "codopant": "Pb", "share": 25}, "added_cations_1e14_per_cm2": {"Pb": 1.81, "Pm": 5.44}, "method": "Learned potentials made this structure. NEP89 quenched the two films, and PET-MAD relaxed them, and then, with every mass set to 25 u, melted the middle of the stack at 5000 K, held it at 3200 K for 4.5 ps, cooled it to 1400 K in 9 ps and then to 100 K, and relaxed it. r²SCAN in our DFT code at 500 eV (PAW, Γ point, dipole correction) then relaxed it for up to 12 steps, towards 0.12 eV/Å. Atoms tagged 0 stayed where the potentials put them, and those tagged 2 moved as one body. The undoped stacks' and crystalline oxides' values were calculated beforehand in our DFT code, with the same PAW files. A threshold shift is the vacuum step of a blank, which is the same stack with a layer of HfO₂, less this stack's. The learned potential is poor for open 4f shells, so it melted La in place of Pm, and only the DFT relaxation tells the two apart. There Pm is trivalent, with its 4f electrons held in the core, so their levels are left out of the gap.", "check_against_measurements": "This method missed its check: for six elements, differences between mean shifts were 0.32 V off, where 0.25 was allowed and predicting no change gives 0.44. That supports a large change's direction, and not its size. The other quantities are unchecked. No measured shift was compared for Pb. No measured shift was compared for Pm.", "limits": "There is no silicon channel, gate metal or fixed charge, and the layer was put at the interface by hand. The potentials have no explicit long-range electrostatics. PET-MAD's energies favour large dipoles more than r²SCAN's do, so it probably exaggerates differences between layers. The slab's free faces can set its gap. The melt's height is fixed by an assumed volume for each oxide, which the added thickness mostly repeats.", "note": "This is one small glass. Its step scatters from glass to glass by 0.6 to 1.2 V, depending on the layer, so only the mean of many is a prediction. A state's shares are as our DFT code divides it among the atoms, and another division would give other shares.", "caution": "Some of these results are doubtful; see the notes after them.", "zero_of_the_shifts": "The blank only adds HfO₂ to HfO₂, which should shift nothing, yet its vacuum step lies 0.26 ± 0.05 V from that of the stack with no layer, for an unknown cause. So the zero of these shifts is unsure by about that much, and those from the blank were mostly more negative than the measured ones.", "threshold_shift_of_all_cells_V": {"mean": -0.621, "standard_error": 0.069, "cells": 128, "mean_from_the_stack_with_no_layer": -0.356}, "r2SCAN": {"vacuum_step_hafnia_less_silica_eV": -1.719, "slab_gap_eV": 4.17, "highest_filled_state_shares": {"O": 0.93, "Si": 0.0, "Hf": 0.01, "Pm": 0.03, "Pb": 0.02}, "lowest_empty_state_shares": {"O": 0.39, "Si": 0.0, "Hf": 0.6, "Pm": 0.0, "Pb": 0.0}, "threshold_shift_V": 0.059, "largest_force_left_eV_per_angstrom": 0.093, "dopants": {"Pb": {"effective_coordination_number": 2.8, "oxygen_bond_angstrom": 2.31, "share_of_its_oxygens_on_Si": 0.43, "share_of_its_oxygens_on_Hf": 0.57}, "Pm": {"effective_coordination_number": 5.64, "oxygen_bond_angstrom": 2.374, "share_of_its_oxygens_on_Si": 0.33, "share_of_its_oxygens_on_Hf": 0.67}}, "Si_O_Si_bridges": 43, "oxygens_on_one_Si": 10, "O_O_bonds": 0}, "structure_from_the_learned_potentials": {"cell_angstrom": [10.5, 10.5, 29.0], "elements": "O O O O O O Si O O O O Si O Si O O O O O O Si Si O O O Si O O Si Si O O Si O O O Si Si O O O Si O Si O Si O O O O O Si Si Si O O Si Si O Si O Si O Si O O O Si O O O Si O Hf Hf O O Hf O Hf Hf O O Hf O O Hf O O O O O Hf Hf Hf O O O O O O Hf O Hf O O O Hf O Hf O Hf Hf Hf O O Hf O O O O O O Hf O O O O O O O O Hf O O O Hf Hf O O Hf Hf O O O Pm Pb O O Pm O Pm O O Pb O O O O Pm Pm O Pm", "tags": "0111001010010010101010111001010000101100101101000110011100100100110111011222112211222222211111112221222212221112211111212111122211211221212221111111111111111111111", "positions_angstrom": [[5.513, 0.102, 5.325], [9.768, 0.63, 9.625], [1.876, 7.518, 10.758], [5.924, 7.049, 10.3], [1.048, 9.253, 6.088], [4.401, 6.578, 8.213], [4.319, 3.312, 9.394], [0.268, 1.223, 5.284], [10.261, 0.708, 12.166], [9.171, 1.807, 7.27], [7.974, 6.078, 5.155], [8.47, 2.266, 15.414], [6.774, 4.021, 6.134], [9.333, 6.546, 7.897], [1.471, 0.566, 14.139], [2.059, 8.61, 8.402], [7.954, 7.349, 11.818], [5.366, 3.629, 8.215], [9.294, 6.663, 9.516], [2.837, 3.448, 8.775], [5.015, 7.75, 9.172], [8.251, 4.642, 5.934], [4.979, 0.426, 12.255], [10.034, 5.003, 14.528], [6.506, 2.478, 11.412], [6.03, 10.327, 8.339], [4.247, 4.987, 6.171], [6.385, 0.227, 9.869], [10.263, 1.562, 8.422], [2.38, 8.783, 9.953], [8.074, 7.434, 7.342], [4.642, 2.486, 5.916], [9.298, 1.867, 5.65], [9.106, 3.44, 5.212], [2.23, 6.033, 12.881], [2.879, 0.58, 5.824], [5.609, 1.15, 10.976], [1.431, 6.184, 11.528], [4.71, 0.629, 7.798], [7.489, 8.835, 5.229], [5.53, 7.086, 13.022], [4.408, 0.924, 6.208], [4.002, 8.74, 10.015], [10.418, 0.262, 13.747], [7.22, 0.104, 7.285], [5.689, 3.849, 11.823], [5.75, 8.758, 8.102], [9.016, 5.047, 7.323], [2.831, 7.26, 6.268], [1.791, 2.637, 11.158], [9.798, 8.9, 10.83], [1.318, 0.357, 6.204], [1.547, 7.996, 6.994], [1.552, 3.511, 9.846], [4.743, 3.628, 13.091], [1.349, 5.042, 10.375], [7.268, 7.373, 5.909], [4.265, 6.544, 6.591], [6.791, 5.06, 11.949], [5.257, 3.793, 6.603], [1.049, 0.831, 7.741], [6.473, 6.688, 11.787], [5.643, 7.14, 5.949], [7.098, 10.354, 5.673], [4.378, 1.86, 10.154], [1.625, 10.091, 10.585], [0.276, 7.023, 7.277], [0.005, 10.342, 10.822], [4.709, 4.336, 10.596], [0.246, 3.0, 9.023], [8.124, 0.929, 5.012], [9.329, 7.382, 10.975], [4.342, 0.85, 15.807], [0.429, 1.788, 23.558], [0.43, 7.043, 23.556], [5.682, 2.941, 23.979], [1.604, 8.689, 15.924], [3.908, 10.332, 19.589], [9.183, 8.192, 23.981], [9.18, 9.628, 22.452], [0.565, 0.394, 19.817], [9.178, 10.004, 20.205], [2.174, 8.19, 23.982], [7.429, 7.044, 23.561], [7.429, 0.538, 21.971], [3.929, 0.538, 21.969], [2.18, 4.377, 22.459], [5.68, 8.192, 23.988], [9.18, 5.75, 23.93], [5.806, 4.516, 20.369], [3.796, 4.168, 18.472], [1.693, 2.697, 16.958], [4.092, 5.625, 19.835], [2.554, 7.559, 17.222], [9.183, 3.452, 18.609], [2.622, 6.817, 19.212], [7.433, 3.265, 22.165], [3.93, 5.79, 21.974], [0.433, 5.781, 21.976], [0.148, 10.218, 17.999], [0.431, 3.255, 22.167], [3.929, 7.041, 23.56], [5.677, 0.5, 23.926], [2.178, 9.626, 22.451], [5.676, 9.699, 20.39], [0.43, 8.505, 22.158], [2.182, 5.748, 23.931], [5.681, 4.381, 22.455], [4.15, 7.19, 16.087], [7.26, 0.312, 19.716], [0.55, 7.5, 18.219], [5.679, 9.629, 22.457], [9.183, 4.379, 22.458], [7.397, 5.873, 19.875], [2.084, 4.627, 20.369], [9.208, 4.667, 20.298], [5.933, 0.084, 16.632], [8.801, 7.687, 16.519], [2.178, 2.937, 23.987], [2.568, 1.334, 19.157], [3.93, 3.264, 22.17], [7.443, 9.64, 18.083], [0.178, 2.324, 19.473], [2.002, 3.231, 18.818], [0.444, 4.683, 18.24], [9.178, 0.498, 23.925], [3.93, 8.512, 22.172], [0.429, 0.531, 21.973], [5.432, 0.932, 18.55], [9.964, 9.255, 13.85], [7.428, 5.791, 21.977], [8.968, 7.178, 19.61], [9.339, 8.621, 18.156], [9.18, 2.94, 23.984], [5.678, 5.75, 23.929], [7.788, 2.134, 19.095], [7.43, 1.794, 23.554], [0.519, 6.118, 19.676], [7.429, 8.512, 22.17], [2.178, 0.496, 23.923], [3.929, 1.79, 23.555], [0.824, 4.166, 15.806], [2.106, 9.66, 20.362], [1.775, 5.887, 16.09], [7.24, 1.544, 16.225], [10.48, 7.337, 14.81], [9.151, 3.954, 12.754], [9.397, 3.062, 16.555], [2.144, 3.569, 14.479], [3.807, 5.352, 14.506], [5.622, 4.865, 16.051], [5.839, 3.328, 17.622], [3.584, 9.337, 17.918], [10.343, 6.53, 11.94], [4.565, 9.02, 13.806], [5.7, 6.707, 19.039], [7.847, 3.218, 14.306], [7.663, 4.834, 18.166], [6.137, 9.054, 15.427], [2.963, 1.968, 12.892], [2.116, 0.414, 16.436], [9.527, 1.238, 14.708], [6.429, 6.928, 16.604]]}, "structure_after_r2SCAN": {"cell_angstrom": [10.5, 10.5, 29.0], "elements": "O O O O O O Si O O O O Si O Si O O O O O O Si Si O O O Si O O Si Si O O Si O O O Si Si O O O Si O Si O Si O O O O O Si Si Si O O Si Si O Si O Si O Si O O O Si O O O Si O Hf Hf O O Hf O Hf Hf O O Hf O O Hf O O O O O Hf Hf Hf O O O O O O Hf O Hf O O O Hf O Hf O Hf Hf Hf O O Hf O O O O O O Hf O O O O O O O O Hf O O O Hf Hf O O Hf Hf O O O Pm Pb O O Pm O Pm O O Pb O O O O Pm Pm O Pm", "tags": "0111001010010010101010111001010000101100101101000110011100100100110111011222112211222222211111112221222212221112211111212111122211211221212221111111111111111111111", "positions_angstrom": [[5.513, 0.102, 5.325], [9.775, 0.627, 9.624], [1.936, 7.42, 10.709], [5.974, 6.995, 10.253], [1.048, 9.253, 6.088], [4.401, 6.578, 8.213], [4.323, 3.288, 9.387], [0.268, 1.223, 5.284], [10.226, 0.553, 12.156], [9.171, 1.807, 7.27], [7.974, 6.078, 5.155], [8.664, 1.763, 15.111], [6.774, 4.021, 6.134], [9.333, 6.546, 7.897], [1.624, 0.351, 13.958], [2.059, 8.61, 8.402], [7.962, 7.283, 11.807], [5.366, 3.629, 8.215], [9.284, 6.562, 9.514], [2.837, 3.448, 8.775], [5.043, 7.732, 9.167], [8.251, 4.642, 5.934], [5.016, 0.368, 12.209], [10.235, 4.604, 14.182], [6.621, 2.392, 11.251], [6.03, 10.327, 8.339], [4.247, 4.987, 6.171], [6.417, 0.158, 9.858], [10.263, 1.562, 8.422], [2.406, 8.726, 9.948], [8.074, 7.434, 7.342], [4.642, 2.486, 5.916], [9.298, 1.867, 5.65], [9.106, 3.44, 5.212], [2.203, 6.03, 12.917], [2.879, 0.58, 5.824], [5.655, 1.09, 10.944], [1.459, 6.131, 11.518], [4.71, 0.629, 7.798], [7.489, 8.835, 5.229], [5.522, 6.722, 12.933], [4.408, 0.924, 6.208], [4.026, 8.703, 10.03], [10.596, -0.129, 13.613], [7.22, 0.104, 7.285], [5.806, 3.734, 11.715], [5.75, 8.758, 8.102], [9.016, 5.047, 7.323], [2.831, 7.26, 6.268], [1.798, 2.493, 11.131], [9.775, 8.822, 10.657], [1.318, 0.357, 6.204], [1.547, 7.996, 6.994], [1.574, 3.429, 9.862], [4.877, 3.403, 12.968], [1.394, 4.938, 10.441], [7.268, 7.373, 5.909], [4.265, 6.544, 6.591], [6.942, 4.912, 11.792], [5.257, 3.793, 6.603], [1.049, 0.831, 7.741], [6.533, 6.518, 11.703], [5.643, 7.14, 5.949], [7.098, 10.354, 5.673], [4.401, 1.831, 10.154], [1.624, 10.008, 10.596], [0.276, 7.023, 7.277], [-0.005, 10.256, 10.771], [4.753, 4.303, 10.581], [0.246, 2.993, 9.031], [8.124, 0.929, 5.012], [9.334, 7.318, 10.954], [4.456, 0.37, 15.475], [0.646, 1.302, 23.14], [0.646, 6.557, 23.138], [5.899, 2.455, 23.561], [1.791, 8.306, 15.592], [4.124, 9.915, 19.216], [9.4, 7.706, 23.562], [9.397, 9.142, 22.034], [0.77, -0.064, 19.411], [9.388, 9.548, 19.804], [2.391, 7.704, 23.564], [7.646, 6.558, 23.143], [7.646, 0.052, 21.553], [4.146, 0.052, 21.551], [2.396, 3.891, 22.041], [5.897, 7.706, 23.57], [9.397, 5.264, 23.511], [6.017, 4.05, 19.944], [4.021, 3.647, 18.058], [1.792, 2.216, 16.554], [4.291, 5.121, 19.404], [2.739, 7.178, 16.885], [9.394, 2.988, 18.226], [2.841, 6.35, 18.835], [7.65, 2.779, 21.746], [4.146, 5.304, 21.556], [0.649, 5.295, 21.558], [0.375, 9.767, 17.605], [0.648, 2.769, 21.749], [4.146, 6.555, 23.142], [5.893, 0.014, 23.508], [2.395, 9.14, 22.033], [5.898, 9.236, 19.975], [0.646, 8.019, 21.74], [2.399, 5.262, 23.512], [5.898, 3.895, 22.037], [4.339, 6.853, 15.739], [7.477, -0.123, 19.322], [0.753, 7.08, 17.898], [5.896, 9.143, 22.038], [9.4, 3.893, 22.04], [7.606, 5.429, 19.453], [2.306, 4.144, 19.951], [9.43, 4.231, 19.891], [6.092, -0.288, 16.304], [9.001, 7.211, 16.117], [2.394, 2.451, 23.569], [2.754, 0.865, 18.716], [4.147, 2.778, 21.752], [7.66, 9.245, 17.679], [0.385, 1.871, 19.093], [2.201, 2.753, 18.383], [0.655, 4.24, 17.831], [9.395, 0.012, 23.506], [4.147, 8.026, 21.753], [0.646, 0.045, 21.554], [5.629, 0.558, 18.204], [10.381, 8.82, 13.459], [7.645, 5.305, 21.558], [9.121, 6.747, 19.182], [9.53, 8.175, 17.726], [9.397, 2.454, 23.566], [5.894, 5.264, 23.511], [7.989, 1.71, 18.731], [7.647, 1.308, 23.136], [0.724, 5.649, 19.285], [7.646, 8.026, 21.752], [2.395, 0.01, 23.505], [4.145, 1.304, 23.137], [0.987, 3.808, 15.489], [2.322, 9.208, 19.961], [1.954, 5.526, 15.804], [7.303, 1.272, 15.912], [10.763, 6.914, 14.46], [9.374, 3.582, 12.333], [9.561, 2.656, 16.19], [2.388, 3.306, 14.222], [3.928, 5.063, 14.277], [5.783, 4.507, 15.724], [6.095, 2.969, 17.28], [3.778, 8.939, 17.552], [10.368, 6.466, 11.902], [4.553, 8.682, 13.745], [5.904, 6.218, 18.569], [8.226, 2.552, 13.814], [7.88, 4.38, 17.767], [6.308, 8.643, 15.168], [3.103, 1.731, 12.733], [2.294, -0.021, 16.162], [9.616, 0.484, 14.771], [6.602, 6.516, 16.222]]}, "notes_on_the_results": {"known_limit": "Where our DFT code holds a lanthanide's 4f shell in the core, it uses pslibrary's PAW files with an added f projector. That projector was set by agreement with VASP, so a repeat in VASP isn't wholly independent. "}, "run_times": ["melt and quench of 2 cells with the learned potential PET-MAD, 64 runs (163 atoms): 2,333 to 4,987 s each on 4 vCPUs (AMD EPYC, Intel Xeon).", "r²SCAN relaxation in our DFT code, 128 runs (163 atoms): 156 to 1,598 s each on 16 vCPUs (AMD EPYC, Intel Xeon).", "HSE06 single point in our DFT code, 4 runs (163 atoms): 1,265 to 1,348 s each on 16 vCPUs (AMD EPYC, Intel Xeon)."]}